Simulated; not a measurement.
{"formula": "Y2Ir5InB2", "space_group": "P4/mbm", "property": "optical response and colour of a metal", "method": {"name": "r²SCAN", "program": "dft", "known_error": "In our tests on 21 metals, its reflectance near 633 nm missed the measured one by 4 percentage points in the median, but by 19 to 28 in copper, TiN and AuAl₂, and in an earlier test by 38 in VN."}, "notes": ["The spectrum is that of independent particles, without local fields or spin–orbit coupling. The free electrons' damping isn't calculated, but taken as 0.1 eV. The transitions between bands are smeared by 0.1 eV, and their lifetimes, which would smooth peaks and dips, are left out.", "A reflectance is a flat surface's at normal incidence, and the colour is that of its mirror reflection in daylight. They and ε are means over polarisations. The film is free-standing and has that mean ε, and the sunlight is AM1.5G. The sphere is far smaller than the wavelength, and a value for a range is a mean over photon energy.", "The lowest plasmon is taken as the first energy at which ε₁ rises through zero with an ε₂ under 2, or under 5 if that zero is sharp. The strongest peak of energy loss can lie far higher. Over 8 eV ε₁ often grazes zero, so the plasmon can be many eV wide, and another zero could have counted. Its energy hasn't been tested against measurement."], "values": {"unscreened_plasma_energy_of_free_electrons_eV": 2.26, "least_unscreened_plasma_energy_over_polarisations_eV": 1.93, "polarisation_of_plasmon_and_onset": "along c", "lowest_plasmon_eV": 13.5, "interband_onset_eV": null, "reflectance_percent": {"450 nm": 49, "550 nm": 51, "633 nm": 51, "650 nm": 52}, "permittivity_at_633_nm": {"ε1": 6.7, "ε2": 22}, "interband_ε2": {"0.5 eV": 42, "0.75 eV": 23, "1 eV": 24, "1.25 eV": 26, "1.5 eV": 24, "2 eV": 22, "3 eV": 13, "5 eV": 11}, "colour_CIELAB": {"L*": 77, "a*": -2, "b*": 3, "C*": 3}, "sunlight_absorbed_by_an_opaque_piece_percent": 48, "daylight_through_a_10_nm_film_percent": 21, "width_of_hyperbolic_range_eV": 0.0, "absorption_of_a_small_sphere_in_water_um2_per_um3": {"400 to 700 nm": 13, "700 to 1350 nm": 4.4}, "mean_interband_ε2_from_800_to_2500_nm": 26}, "structure": {"cell": {"a": 9.712, "c": 3.183}, "sites": [["Y", "4g", 0.1775, 0.6775, 0], ["Ir", "2c", 0, 0.5, 0.5], ["Ir", "8j", 0.0694, 0.2274, 0.5], ["In", "2a", 0, 0, 0], ["B", "4g", 0.3799, 0.8799, 0]], "relaxed_in": "r²SCAN", "starting_structure": "a calculated one from the Alexandria database"}, "ground_state": {"method": "r²SCAN", "program": "dft", "energy_above_hull_meV_per_atom": 0, "magnetic_order": "none"}, "notes_on_the_results": {"notes": ["The free electrons' plasma energy is 2.26 eV (1.9 across c and 2.8 along c). The plasmon is given for light polarised along c, where the crystal conducts best. That polarisation's ε₁ first rises through zero at 1.12 eV, but with an ε₂ of 16 that is too damped to count as a plasmon. The lowest zero that is sharp, or has little loss, is the plasmon at 13.50 eV.", "For light polarised along c, the ε₂ of the transitions between bands is already over 1 at 0.3 eV, the lowest energy that is looked at, so no onset is given. A clear window, in which it stays under 1 just above the plasmon, is looked for only where the plasmon lies under 5 eV.", "At 633 nm, depending on the polarisation, it reflects 54% across c and 47% along c, a contrast of 7 points.", "The absorption of a small sphere of it in water has no strong, clear peak between 0.5 and 5 eV, but rises to 38 μm² per μm³ by 5 eV. The sphere's plasmon needs ε₁ near −3.5 and a small ε₂.", "From 0.34 eV to 1.12 eV, ε₁ is negative for one polarisation and positive for another, and that is the widest of several such stretches. But to count as hyperbolic it has to be larger in size than ε₂ in both, and no such range is 0.05 eV wide. Within that stretch it comes nearest at 0.63 eV, where ε is 15 + 22i across c and −33 + 50i along c."]}, "run_times": {"this_property": ["r²SCAN single point with independent-particle optics (20 atoms, 224 k-points, 112-point k-mesh for the optics, 290 bands, k·p interpolation between the k-points): 7.6 min on 4 vCPUs (Intel Xeon)."]}}